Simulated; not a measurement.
{"formula": "ScCoSi", "space_group": "Pnma", "property": "phonon spectrum", "method": {"name": "harmonic phonons by finite displacements in r²SCAN", "program": "The DFT code for the forces and phonopy 4.13 for the interpolation, with our own scripts for the force constants and sums", "known_error": "In our tests on crystals that r²SCAN makes magnetic metals, the highest optical frequency at Γ, without any longitudinal shift, was typically 4% from the measured one and at worst 19% (12 crystals), but it gave a stable ferromagnet (hcp Co) a large imaginary mode in two programs."}, "notes": ["The force constants are from frozen waves at 12 distinct wavevectors, on a superlattice that is at least 12 Å across.", "Its magnetic state has less symmetry than its space group, as has any distortion that comes with it, which can split modes, and where it makes two kinds of one named point, the softer is listed.", "The electrons are smeared by 0.15 eV, which weakens any anomaly that comes from the Fermi surface.", "The sums over the modes are given whether or not the crystal survives to each temperature, and leave out anharmonicity, thermal expansion, the electrons' part and the spins' part.", "The k-points can move a metal's low modes far: in our tests a denser mesh raised one by half in one metal, and made a large imaginary one real in another.", "The spectrum is that of this magnetic state, and weak moments that the real metal lacks could hide an instability.", "An instability that the Fermi surface causes between the calculated wavevectors could be missed, as could a weak one to a uniform strain.", "The Debye temperature is that of a Debye spectrum with the same mean frequency, and can lie far from the usual one, which rests on the sound waves.", "The dispersion's lines are in the reciprocal axes of the conventional cell, and run from Γ up to the wave that doubles the primitive cell. A point with * is interpolated, which is least sure for the lowest branches, and can make a real mode imaginary. The moments make some equivalent directions unlike. Each line is only one of those, and its indices don't say which.", "Wavevectors q are in the reciprocal axes of the conventional cell."], "caution": "The crystal's structure or ground state is in some doubt; see the notes after the results.", "values": {"has_imaginary_modes": false, "highest_frequency_cm-1": 427, "optical_frequencies_at_gamma_cm-1": [148, 168, 170, 176, 179, 182, 187, 194, 198, 203, 205, 209, 211, 228, 236, 237, 238, 243, 257, 265, 265, 300, 301, 301, 333, 369, 371, 372, 375, 376, 380, 395, 410], "frequencies_at_zone_boundary_cm-1": {"q = (1/2, 0, 0)": [99, 99, 110, 110, 142, 142, 166, 166, 192, 192, 202, 202, 208, 208, 216, 216, 230, 230, 243, 243, 245, 245, 250, 250, 304, 304, 324, 324, 372, 372, 372, 372, 387, 387, 396, 396], "q = (0, 0, 1/2)": [100, 100, 110, 110, 139, 139, 181, 181, 184, 184, 191, 191, 201, 201, 215, 215, 223, 223, 226, 226, 256, 256, 270, 270, 305, 305, 316, 316, 370, 370, 374, 374, 376, 376, 402, 402], "q = (1/2, 0, 1/2)": [103, 103, 130, 130, 140, 140, 172, 172, 180, 180, 189, 189, 209, 209, 214, 214, 228, 228, 241, 241, 252, 252, 253, 253, 310, 310, 314, 314, 366, 366, 375, 375, 388, 388, 392, 392], "q = (0, 1/2, 0)": [128, 128, 153, 155, 162, 165, 175, 175, 191, 193, 197, 198, 218, 220, 220, 221, 222, 223, 232, 232, 235, 236, 244, 245, 311, 312, 322, 324, 360, 360, 386, 388, 389, 391, 425, 427], "q = (0, 1/2, 1/2)": [144, 144, 151, 151, 159, 159, 166, 166, 188, 188, 192, 192, 201, 201, 217, 217, 238, 238, 238, 238, 244, 244, 254, 254, 301, 301, 318, 318, 361, 361, 384, 384, 393, 393, 425, 425], "q = (1/2, 1/2, 0)": [152, 152, 153, 153, 176, 176, 179, 179, 192, 192, 194, 194, 216, 216, 216, 216, 224, 224, 225, 225, 238, 238, 238, 238, 310, 310, 310, 310, 376, 376, 378, 378, 409, 409, 410, 410], "q = (1/2, 1/2, 1/2)": [158, 158, 159, 159, 168, 168, 171, 171, 189, 189, 190, 190, 216, 216, 217, 217, 224, 224, 225, 225, 240, 240, 240, 240, 309, 309, 309, 309, 376, 376, 376, 376, 408, 408, 410, 410]}, "dispersion_cm-1": {"(ζ, 0, 0)": {"ζ = 0": [0, 0, 0, 148, 168, 170, 176, 179, 182, 187, 194, 198, 203, 205, 209, 211, 228, 236, 237, 238, 243, 257, 265, 265, 300, 301, 301, 333, 369, 371, 372, 375, 376, 380, 395, 410], "ζ = 1/4*": [54, 58, 83, 130, 151, 162, 163, 186, 191, 192, 193, 201, 204, 208, 210, 225, 228, 231, 235, 239, 243, 253, 253, 263, 302, 303, 309, 331, 370, 371, 373, 374, 379, 385, 393, 406], "ζ = 1/2": [99, 99, 110, 110, 142, 142, 166, 166, 192, 192, 202, 202, 208, 208, 216, 216, 230, 230, 243, 243, 245, 245, 250, 250, 304, 304, 324, 324, 372, 372, 372, 372, 387, 387, 396, 396]}, "(0, ζ, 0)": {"ζ = 0": [0, 0, 0, 148, 168, 170, 176, 179, 182, 187, 194, 198, 203, 205, 209, 211, 228, 236, 237, 238, 243, 257, 265, 265, 300, 301, 301, 333, 369, 371, 372, 375, 376, 380, 395, 410], "ζ = 1/4": [91, 97, 139, 143, 156, 166, 182, 189, 189, 192, 193, 194, 202, 209, 214, 214, 215, 226, 229, 232, 245, 248, 253, 259, 307, 307, 320, 323, 365, 365, 374, 380, 394, 403, 403, 409], "ζ = 1/2": [128, 128, 153, 155, 162, 165, 175, 175, 191, 193, 197, 198, 218, 220, 220, 221, 222, 223, 232, 232, 235, 236, 244, 245, 311, 312, 322, 324, 360, 360, 386, 388, 389, 391, 425, 427]}, "(0, 0, ζ)": {"ζ = 0": [0, 0, 0, 148, 168, 170, 176, 179, 182, 187, 194, 198, 203, 205, 209, 211, 228, 236, 237, 238, 243, 257, 265, 265, 300, 301, 301, 333, 369, 371, 372, 375, 376, 380, 395, 410], "ζ = 1/4*": [51, 58, 73, 144, 152, 159, 173, 180, 186, 193, 194, 195, 204, 204, 205, 215, 222, 227, 232, 235, 247, 258, 266, 270, 302, 302, 306, 329, 370, 371, 372, 375, 376, 378, 397, 407], "ζ = 1/2": [100, 100, 110, 110, 139, 139, 181, 181, 184, 184, 191, 191, 201, 201, 215, 215, 223, 223, 226, 226, 256, 256, 270, 270, 305, 305, 316, 316, 370, 370, 374, 374, 376, 376, 402, 402]}}, "density_of_states": {"bin_width_cm-1": 25, "percent_of_modes": [0, 0, 1, 1, 3, 6, 9, 13, 15, 15, 5, 0, 11, 0, 8, 9, 5, 0]}, "mean_frequency_cm-1": 251, "mean_frequency_by_element_cm-1": {"Sc": 222, "Co": 207, "Si": 324}, "debye_temperature_of_the_mean_frequency_K": 481, "widest_gap_cm-1": 29, "branch_groups": [{"branches": 24, "range_cm-1": [0, 271], "kinetic_energy_percent": {"Co": 46, "Sc": 44, "Si": 10}}, {"branches": 4, "range_cm-1": [300, 333], "kinetic_energy_percent": {"Si": 73, "Sc": 16, "Co": 10}}, {"branches": 8, "range_cm-1": [360, 427], "kinetic_energy_percent": {"Si": 82, "Sc": 11}}], "zero_point_energy_meV_per_atom": 46.6, "vibrational_free_energy_meV_per_atom": {"50 K": 47, "100 K": 45, "200 K": 35, "298 K": 15, "600 K": -87, "1000 K": -279}, "vibrational_entropy_J_per_K_mol_atoms": {"50 K": 0.8, "100 K": 4.9, "200 K": 15.3, "298 K": 23.5, "600 K": 39.7, "1000 K": 52.2}, "isochoric_heat_capacity_J_per_K_mol_atoms": {"50 K": 2.5, "100 K": 10.3, "200 K": 18.9, "298 K": 21.9, "600 K": 24.1, "1000 K": 24.6}, "isochoric_specific_heat_at_298_K_J_per_g_K": 0.498, "mean_on_site_force_constant_N_per_m": {"Sc": 143, "Co": 160, "Si": 186}, "rms_displacement_along_one_axis_at_298_K_Å": {"Sc": 0.07, "Co": 0.065, "Si": 0.068}, "rms_displacement_along_one_axis_at_0_K_Å": {"Sc": 0.043, "Co": 0.039, "Si": 0.046}, "rms_displacement_by_axis_at_298_K_Å": {"Sc": {"a": 0.07, "b": 0.069, "c": 0.072}, "Co": {"a": 0.066, "b": 0.062, "c": 0.066}, "Si": {"a": 0.066, "b": 0.061, "c": 0.075}}}, "structure": {"cell": {"a": 6.445, "b": 3.979, "c": 6.789}, "sites": [["Sc", "4c", 0.0106, 0.25, 0.1958], ["Co", "4c", 0.3491, 0.25, 0.9408], ["Si", "4c", 0.2048, 0.25, 0.6105]], "relaxed_in": "r²SCAN", "starting_structure": "a calculated one from the Materials Project"}, "ground_state": {"method": "r²SCAN", "program": "dft", "energy_above_hull_meV_per_atom": 0, "magnetic_order": "antiferromagnetic"}, "notes_on_the_results": {"notes": ["The zone's boundary is listed only where a wave doubles the cell. The softest mode there has 42% of its kinetic energy on Co, 37% on Sc and 21% on Si, and moves the atoms mostly along c.", "The forces are those of its calculated antiferromagnetic order at 0 K.", "The remaining notes are on the crystal's structure and ground state.", "DFT often gives a metal weak moments that the real one lacks, so this one's may not be real."]}, "run_times": {"this_property": ["r²SCAN single point, 118 runs (spin-polarised): from 30 s (24 atoms, 256 k-points) to 30 min (48 atoms, 128 k-points) on 16 vCPUs, summing to 13 h.", "phonopy, phonon spectrum and thermal properties from given force constants (12 atoms): 1 s on 4 vCPUs (AMD EPYC).", "phonopy, phonon density of states from given force constants (12 atoms): 2 s on 4 vCPUs (AMD EPYC).", "phonopy, phonon dispersion from given force constants (12 atoms): 2 s on 4 vCPUs (AMD EPYC).", "Together these used 210 vCPU-hours."]}}